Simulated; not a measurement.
{"formula": "Ac3WO6Cl3", "space_group": "P6_3/m", "property": "electric field gradients and quadrupole couplings", "method": {"name": "r²SCAN", "program": "dft", "known_error": "In our tests on 74 crystals, 83 quadrupole couplings of various elements lay typically 10% from the measured ones, and within 25% four times in five, though small ones can be far off."}, "notes": ["The gradients are for atoms at rest. Vzz is the tensor's principal value of largest size. A coupling is the size of eQVzz/h, for the isotope's tabulated quadrupole moment Q (Stone, IAEA, INDC(NDS)-0833, 2021).", "Spin–orbit coupling is left out, which can move the gradients at and beside W. In our tests it moved some heavy elements' by next to nothing, and Bi's in Bi₂Se₃ by over half.", "We haven't compared a gradient at Ac and W with measurement, so the known error doesn't cover it.", "The remaining notes are on the crystal's structure and ground state.", "In a wide-gap oxide of Ti, V, Nb, Ta, Mo or W, the gap in r²SCAN is typically 0 to 15% below the measured edge of absorption, by our tests."], "caution": "Some of these results are doubtful; see the notes after them.", "values": {"sites": {"Ac": {"Vzz_1e21_V_per_m2": -8.98, "asymmetry": 0.64}, "W": {"Vzz_1e21_V_per_m2": -47.1, "asymmetry": 0.0}, "O": {"Vzz_1e21_V_per_m2": 4.21, "asymmetry": 0.85, "isotope": "17O", "quadrupole_coupling_size_MHz": 2.6, "highest_NQR_line_MHz": 0.706}, "Cl": {"Vzz_1e21_V_per_m2": -2.88, "asymmetry": 0.45, "Vzz_axis": "at right angles to c", "isotope": "35Cl", "quadrupole_coupling_size_MHz": 5.68, "highest_NQR_line_MHz": 2.93}}}, "structure": {"cell": {"a": 9.692, "c": 5.582}, "sites": [["Ac", "6h", 0.4049, 0.09, 0.25], ["W", "2c", "1/3", "2/3", 0.25], ["O", "12i", 0.1674, 0.5295, 0.0279], ["Cl", "6h", 0.0472, 0.8057, 0.25]], "relaxed_in": "r²SCAN", "starting_structure": "a guess, made by putting other elements into another crystal's structure, and relaxing or resizing it with learned potentials"}, "ground_state": {"method": "r²SCAN", "program": "dft", "energy_above_hull_meV_per_atom": 0, "magnetic_order": "none"}, "notes_on_the_results": {"notes": ["By Löwdin's projections, Cl's p orbital along the axis of Vzz holds 1.83 electrons, and the two across it 1.77 each on average. These counts move charge from anions to cations, so they compare only between sites with like neighbours, and to about 0.03 electron. In our tests an imbalance of under 0.2 electron followed the gradient poorly.", "Where the asymmetry is near 1, Vzz's sign and axis say little."]}, "run_times": {"this_property": ["r²SCAN single point with electric field gradients (26 atoms, 112 k-points): 19 s on 16 vCPUs (Intel Xeon).", "r²SCAN single point (26 atoms, 112 k-points): 33 s on 16 vCPUs (Intel Xeon).", "Together these used 14 vCPU-minutes."]}}